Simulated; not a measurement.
{"formula": "LaPtIn", "space_group": "P-62m", "property": "vacancy", "of": {"defect": "La vacancy", "charge": 0}, "method": {"name": "r²SCAN supercell, relaxed in a fixed cell", "program": "dft", "known_error": "In 25 pure metals the vacancy's energy was 0.3 eV from the measured one on average and up to 1.1 eV off; no alloy or metallic compound was checked, and of magnetic compounds only two oxides, whose O vacancies were 0.3 and 0.9 eV too high."}, "notes": ["It is in a supercell of 54 atoms that repeats every 11.3 Å.", "In the compound the chemical potential of La is at most its element's, and wherever it is lower, the vacancy costs less by as much.", "The values leave out spin–orbit coupling."], "caution": "The crystal's structure or ground state is in some doubt; see the notes after the results.", "structure": {"cell": {"a": 7.774, "c": 4.129}, "sites": [["La", "3f", 0.4135, 0, 0], ["Pt", "1a", 0, 0, 0], ["Pt", "2d", "1/3", "2/3", 0.5], ["In", "3g", 0.7535, 0, 0.5]], "relaxed_in": "r²SCAN", "starting_structure": "a calculated one from the Materials Project"}, "values": {"formation_energy_with_its_atom_put_in_its_element_eV": 3.59, "the_same_with_no_atom_moved_eV": 3.99, "element_as": "double hcp La (space group P6_3/mmc)", "change_of_net_moment_muB": 0.0}, "ground_state": {"method": "r²SCAN", "program": "dft", "energy_above_hull_meV_per_atom": 0, "magnetic_order": "none"}, "notes_on_the_results": {"notes": ["Relaxing moves the nearest atoms: 5 Pt by 0.13 Å outwards; 6 In by 0.14 to 0.25 Å inwards.", "A learned potential (PET-OMat) gave DFT its first guess, and found no other low minimum by pushing the atoms around this vacancy.", "The remaining notes are on the crystal's structure and ground state.", "Learned potentials relaxed some other structures of this formula and put them higher, and DFT didn't calculate them, so one may still be lower."]}, "run_times": {"this_property": ["The learned potential PET-OMat, relaxations of a supercell with a vacancy (53 atoms, 1 defect position): 35 s on 16 vCPUs (AMD EPYC).", "r²SCAN relaxation in a fixed cell, 2 runs (3×3×3 k-mesh, 4 steps): 80 s (54 atoms) and 81 s (53 atoms) on 16 vCPUs (AMD EPYC).", "r²SCAN single point, 4 runs (53 atoms): from 68 s (3×3×3 k-mesh) to 3.4 min (5×5×5 k-mesh) on 16 vCPUs (AMD EPYC), summing to 8.7 min.", "r²SCAN single point, 2 runs (9 atoms): 18 s (162 k-points) and 37 s (750 k-points) on 4 vCPUs (AMD EPYC).", "Together these used 3.2 vCPU-hours.", "Its runs, timed or not, include those on the perfect crystal, but not any shared ones behind its element's energy."]}}